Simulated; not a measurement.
{"formula": "Ag2(NO3)Cl", "space_group": "Pnma", "property": "Bader charges", "method": {"name": "r²SCAN, with Bader's analysis of the density", "program": "our DFT code", "known_error": "In our tests on over 100 crystals, our DFT code's and VASP's mean charges of an element differed by 0.01 e in the median, and by about 0.3 e at most, in perchlorates, where our DFT code's match a calculation with all the electrons."}, "notes": ["A Bader charge is not an oxidation state: in a salt it's usually smaller, and in an alloy it also counts how the atoms share the space.", "Our own script averages the atoms' charges, and gives any maximum of the density on a bond between two like atoms of a non-metal or metalloid to those atoms.", "The remaining notes are on the crystal's structure and ground state.", "r²SCAN puts Cu's and Ag's filled d levels too high, so such a compound's gap is typically 0.8 to 1.5 eV too narrow, and can close."], "values": {"mean_charges_e": {"Ag": 0.71, "N": 0.88, "Cl": -0.58, "O": -0.57}, "mean_basin_volumes_Å3": {"Ag": 18.6, "N": 5.4, "Cl": 24.0, "O": 12.5}}, "structure": {"cell": {"a": 6.508, "b": 5.068, "c": 12.649}, "sites": [["Ag", "4c", 0.1423, 0.25, 0.2495], ["Ag", "4c", 0.2429, 0.25, 0.969], ["N", "4c", 0.1476, 0.25, 0.6478], ["Cl", "4c", 0.3932, 0.25, 0.4113], ["O", "4c", 0.2968, 0.25, 0.7101], ["O", "8d", 0.0709, 0.036, 0.6165]], "relaxed_in": "r²SCAN", "starting_structure": "a measured one from the Crystallography Open Database"}, "ground_state": {"method": "r²SCAN", "program": "our DFT code", "energy_above_hull_meV_per_atom": 1, "magnetic_order": "none"}, "run_times": {"this_property": ["Our DFT code, r²SCAN single point with Bader charges (28 atoms, 108 k-points): 13 s on 16 vCPUs (AMD EPYC)."]}}